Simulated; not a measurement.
{"material": "amorphous SiO₂/largely crystalline HfO₂ with an oxide layer of 50% B and 50% Ra", "family": "dipole layers between amorphous silica and largely crystalline hafnia", "design": {"dopant": "Ra", "codopant": "B", "share": 50}, "added_cations_1e14_per_cm2": {"B": 3.63, "Ra": 3.63}, "method": "Learned potentials made this structure. NEP89 quenched the two films, and PET-MAD relaxed them, and then, with every mass set to 25 u, melted the middle of the stack at 5000 K, held it at 3200 K for 4.5 ps, cooled it to 1400 K in 9 ps and then to 100 K, and relaxed it. r²SCAN at 500 eV (PAW, Γ point, dipole correction) then relaxed it for up to 12 steps, towards 0.12 eV/Å. Atoms tagged 0 stayed where the potentials put them, and those tagged 2 moved as one body. The undoped stacks' and crystalline oxides' values were calculated beforehand in the DFT code, with the same PAW files. A threshold shift is the vacuum step of a blank, which is the same stack with a layer of HfO₂, less this stack's.", "check_against_measurements": "This method missed its check: for six elements, differences between mean shifts were 0.32 V off, where 0.25 was allowed and predicting no change gives 0.44. That supports a large change's direction, and not its size. The other quantities are unchecked. No measured shift was compared for B. No measured shift was compared for Ra.", "limits": "There is no silicon channel, gate metal or fixed charge, and the layer was put at the interface by hand. The potentials have no explicit long-range electrostatics. PET-MAD's energies favour large dipoles more than r²SCAN's do, so it probably exaggerates differences between layers. The slab's free faces can set its gap. The melt's height is fixed by an assumed volume for each oxide, which the added thickness mostly repeats.", "note": "This is one small glass. Its step scatters from glass to glass by 0.6 to 1.2 V, depending on the layer, so only the mean of many is a prediction. A state's shares are as the DFT code divides it among the atoms, and another division would give other shares.", "zero_of_the_shifts": "The blank only adds HfO₂ to HfO₂, which should shift nothing, yet its vacuum step lies 0.26 ± 0.05 V from that of the stack with no layer, for an unknown cause. So the zero of these shifts is unsure by about that much, and those from the blank were mostly more negative than the measured ones.", "threshold_shift_of_all_cells_V": {"mean": -0.933, "standard_error": 0.08, "cells": 128, "mean_from_the_stack_with_no_layer": -0.669}, "r2SCAN": {"vacuum_step_hafnia_less_silica_eV": -0.417, "slab_gap_eV": 3.044, "highest_filled_state_shares": {"O": 0.94, "Si": 0.0, "Hf": 0.04, "Ra": 0.02, "B": 0.0}, "lowest_empty_state_shares": {"O": 0.41, "Si": 0.0, "Hf": 0.58, "Ra": 0.0, "B": 0.0}, "threshold_shift_V": -1.19, "largest_force_left_eV_per_angstrom": 0.082, "dopants": {"B": {"effective_coordination_number": 2.92, "oxygen_bond_angstrom": 1.37, "share_of_its_oxygens_on_Si": 0.58, "share_of_its_oxygens_on_Hf": 0.33}, "Ra": {"effective_coordination_number": 6.19, "oxygen_bond_angstrom": 2.843, "share_of_its_oxygens_on_Si": 0.33, "share_of_its_oxygens_on_Hf": 0.75}}, "Si_O_Si_bridges": 41, "oxygens_on_one_Si": 13, "O_O_bonds": 0}, "structure_from_the_learned_potentials": {"cell_angstrom": [10.5, 10.5, 29.0], "elements": "O O O Si O Si O Si O O O Si Si O Si O Si O O Si O O O Si Si O O O Si Si O Si O Si O Si O Si O Si O O Si O Si O O O O Si O O O O O O O O O O Si O Si O Si O O O O O Si O Hf Hf O Hf O O O O O O Hf O Hf Hf O Hf O Hf O O O O O Hf Hf Hf O O Hf O Hf O O O O Hf Hf O O O Hf O O O Hf O O Hf O O O Hf O O O O O O Hf O Hf O O O Hf O O Hf O O Hf O O Ra O O B B O B O B O O O O Ra O Ra Ra", "tags": "111010011010001111101001000000111001010101100100101101010011110010001110222112122122121111221112111212121121212122121122212221212111212212121221111111111111111111", "positions_angstrom": [[2.658, 5.589, 9.719], [5.174, 2.661, 12.984], [4.703, 0.221, 9.685], [3.048, 6.274, 8.305], [7.379, 6.081, 11.86], [3.704, 4.766, 5.84], [3.866, 1.414, 7.35], [4.651, 1.101, 13.056], [2.197, 7.785, 13.617], [5.513, 8.206, 5.225], [8.308, 3.636, 12.202], [8.765, 9.824, 6.158], [5.03, 0.634, 8.167], [2.208, 0.648, 5.401], [3.493, 10.437, 10.723], [6.892, 8.579, 12.395], [5.636, 7.052, 8.892], [9.027, 7.917, 11.026], [8.55, 2.012, 9.806], [8.962, 6.721, 6.349], [3.584, 6.54, 11.866], [8.94, 5.704, 7.629], [10.147, 10.12, 5.313], [2.626, 7.843, 12.069], [7.987, 1.631, 8.144], [7.657, 6.452, 5.378], [0.04, 3.918, 8.786], [5.44, 9.821, 7.276], [5.764, 9.775, 5.668], [8.961, 4.293, 8.425], [3.474, 1.066, 11.912], [7.474, 7.577, 11.277], [0.43, 1.443, 8.626], [3.611, 1.467, 5.75], [2.461, 5.691, 5.237], [8.35, 5.231, 12.91], [8.666, 0.412, 7.348], [9.42, 9.827, 13.786], [1.766, 6.825, 7.484], [0.903, 10.419, 8.876], [6.324, 6.992, 7.422], [10.003, 0.269, 14.957], [3.936, 5.475, 10.713], [6.371, 1.542, 8.217], [6.106, 6.777, 5.817], [7.87, 10.398, 13.595], [8.414, 3.063, 7.495], [5.112, 5.533, 5.414], [2.2, 0.002, 9.802], [1.471, 6.856, 5.875], [6.628, 7.846, 9.893], [10.234, 9.956, 12.342], [4.819, 0.511, 5.073], [1.187, 7.955, 11.272], [8.879, 8.308, 6.754], [5.271, 5.718, 9.802], [3.632, 4.993, 7.46], [3.628, 3.132, 5.427], [3.564, 9.046, 11.52], [10.301, 9.623, 9.713], [10.323, 8.845, 11.13], [9.87, 5.718, 12.879], [1.202, 9.896, 5.82], [1.726, 8.403, 5.34], [7.743, 3.266, 10.744], [1.096, 9.805, 7.424], [4.09, 7.516, 8.503], [7.354, 10.024, 5.341], [8.035, 4.488, 9.723], [0.544, 2.568, 11.156], [0.106, 2.578, 9.694], [10.402, 6.494, 5.607], [4.135, 9.352, 23.493], [9.392, 9.347, 23.505], [5.281, 0.599, 23.927], [2.75, 9.535, 19.821], [1.605, 3.92, 20.319], [0.355, 2.347, 22.108], [7.07, 5.687, 18.064], [5.607, 5.851, 22.108], [5.278, 4.102, 23.922], [4.323, 6.36, 18.767], [4.131, 5.848, 23.492], [8.137, 2.347, 21.922], [5.511, 0.114, 18.477], [1.472, 0.599, 22.39], [2.433, 3.269, 16.093], [8.57, 5.564, 19.393], [0.967, 5.073, 14.944], [5.459, 4.716, 18.686], [0.358, 9.349, 22.11], [8.133, 5.851, 21.921], [1.664, 0.7, 20.216], [6.944, 4.235, 20.206], [4.172, 4.275, 20.195], [1.467, 7.598, 22.386], [9.658, 1.197, 16.809], [3.803, 2.323, 20.003], [6.892, 9.23, 18.394], [2.841, 0.604, 23.866], [0.376, 2.353, 19.763], [0.034, 7.593, 23.92], [2.669, 5.722, 19.69], [5.277, 7.599, 23.923], [4.297, 0.346, 20.176], [5.662, 2.328, 19.029], [8.095, 0.599, 23.883], [0.472, 6.883, 14.228], [4.132, 2.348, 23.495], [8.76, 7.561, 19.659], [2.88, 5.845, 21.903], [0.584, 7.491, 16.025], [1.469, 4.097, 22.388], [2.886, 9.36, 21.905], [4.192, 0.814, 14.548], [5.612, 9.352, 22.113], [7.725, 2.31, 19.7], [9.362, 3.659, 19.818], [2.838, 4.1, 23.861], [9.389, 2.345, 23.505], [0.352, 5.846, 22.105], [1.955, 7.66, 20.159], [8.092, 7.6, 23.878], [6.723, 4.1, 22.404], [0.034, 4.096, 23.922], [0.483, 2.305, 17.818], [2.885, 2.347, 21.904], [9.629, 5.333, 17.727], [2.838, 7.601, 23.855], [9.41, 0.988, 19.966], [8.498, 9.577, 19.549], [9.378, 8.248, 14.059], [9.387, 5.845, 23.504], [7.694, 5.19, 14.355], [8.091, 4.098, 23.878], [8.141, 9.357, 21.922], [0.573, 4.302, 16.731], [0.039, 0.596, 23.925], [1.889, 5.286, 17.963], [6.727, 0.6, 22.407], [3.799, 9.413, 18.181], [5.612, 2.349, 22.114], [6.722, 7.6, 22.405], [4.563, 3.946, 17.025], [8.005, 1.884, 17.716], [1.104, 2.726, 13.65], [6.162, 2.961, 10.83], [5.005, 9.192, 15.384], [6.86, 9.842, 12.858], [5.173, 3.252, 11.734], [6.95, 0.466, 20.242], [3.358, 3.192, 17.058], [4.11, 4.04, 11.438], [4.885, 10.487, 15.544], [9.767, 2.931, 15.69], [5.378, 0.756, 16.583], [5.805, 0.135, 12.526], [3.126, 2.398, 18.188], [8.409, 7.65, 16.53], [9.5, 9.901, 17.83], [6.886, 3.108, 15.482], [3.307, 7.419, 16.351]]}, "structure_after_r2SCAN": {"cell_angstrom": [10.5, 10.5, 29.0], "elements": "O O O Si O Si O Si O O O Si Si O Si O Si O O Si O O O Si Si O O O Si Si O Si O Si O Si O Si O Si O O Si O Si O O O O Si O O O O O O O O O O Si O Si O Si O O O O O Si O Hf Hf O Hf O O O O O O Hf O Hf Hf O Hf O Hf O O O O O Hf Hf Hf O O Hf O Hf O O O O Hf Hf O O O Hf O O O Hf O O Hf O O O Hf O O O O O O Hf O Hf O O O Hf O O Hf O O Hf O O Ra O O B B O B O B O O O O Ra O Ra Ra", "tags": "111010011010001111101001000000111001010101100100101101010011110010001110222112122122121111221112111212121121212122121122212221212111212212121221111111111111111111", "positions_angstrom": [[2.65, 5.551, 9.694], [5.216, 2.574, 12.921], [4.699, 0.165, 9.663], [3.048, 6.274, 8.305], [7.366, 5.966, 11.889], [3.704, 4.766, 5.84], [3.866, 1.414, 7.35], [4.812, 0.981, 13.011], [2.2, 7.614, 13.576], [5.513, 8.206, 5.225], [8.239, 3.514, 12.204], [8.765, 9.824, 6.158], [5.03, 0.634, 8.167], [2.208, 0.648, 5.401], [3.514, 10.328, 10.721], [6.993, 8.499, 12.351], [5.632, 7.007, 8.895], [9.077, 7.718, 10.94], [8.539, 1.973, 9.78], [8.962, 6.721, 6.349], [3.636, 6.426, 11.833], [8.94, 5.704, 7.629], [10.147, 10.12, 5.313], [2.646, 7.707, 12.042], [7.987, 1.631, 8.144], [7.657, 6.452, 5.378], [0.04, 3.918, 8.786], [5.44, 9.821, 7.276], [5.764, 9.775, 5.668], [8.961, 4.293, 8.425], [3.562, 0.912, 11.942], [7.523, 7.44, 11.271], [0.438, 1.409, 8.65], [3.611, 1.467, 5.75], [2.461, 5.691, 5.237], [8.316, 5.078, 12.945], [8.666, 0.412, 7.348], [9.53, 9.572, 13.793], [1.766, 6.825, 7.484], [0.903, 10.38, 8.9], [6.324, 6.992, 7.422], [10.217, -0.008, 14.917], [3.939, 5.369, 10.668], [6.371, 1.542, 8.217], [6.106, 6.777, 5.817], [8.002, 10.231, 13.633], [8.414, 3.063, 7.495], [5.112, 5.533, 5.414], [2.2, -0.049, 9.829], [1.471, 6.856, 5.875], [6.649, 7.74, 9.902], [10.27, 9.74, 12.31], [4.819, 0.511, 5.073], [1.244, 7.804, 11.176], [8.879, 8.308, 6.754], [5.255, 5.636, 9.728], [3.632, 4.993, 7.46], [3.628, 3.132, 5.427], [3.583, 8.914, 11.471], [10.318, 9.516, 9.688], [10.361, 8.668, 11.076], [9.845, 5.515, 12.907], [1.202, 9.896, 5.82], [1.726, 8.403, 5.34], [7.728, 3.204, 10.724], [1.096, 9.805, 7.424], [4.09, 7.516, 8.503], [7.354, 10.024, 5.341], [8.045, 4.45, 9.731], [0.572, 2.555, 11.152], [0.145, 2.577, 9.692], [10.402, 6.494, 5.607], [4.351, 8.875, 23.479], [9.608, 8.87, 23.491], [5.498, 0.122, 23.913], [2.954, 9.078, 19.801], [1.818, 3.437, 20.302], [0.572, 1.87, 22.094], [7.261, 5.103, 17.991], [5.824, 5.374, 22.094], [5.494, 3.625, 23.908], [4.532, 5.889, 18.747], [4.347, 5.372, 23.478], [8.354, 1.871, 21.908], [5.67, -0.317, 18.43], [1.689, 0.122, 22.376], [2.545, 2.841, 16.077], [8.74, 5.099, 19.357], [1.122, 4.742, 14.874], [5.627, 4.215, 18.651], [0.575, 8.872, 22.096], [8.349, 5.374, 21.907], [1.854, 0.233, 20.194], [7.114, 3.768, 20.202], [4.353, 3.802, 20.171], [1.684, 7.121, 22.372], [9.819, 0.824, 16.808], [3.958, 1.865, 19.972], [7.029, 8.79, 18.344], [3.058, 0.127, 23.851], [0.548, 1.901, 19.748], [0.251, 7.117, 23.906], [2.874, 5.267, 19.661], [5.494, 7.123, 23.909], [4.478, -0.112, 20.163], [5.82, 1.873, 19.017], [8.312, 0.123, 23.869], [0.553, 6.58, 14.225], [4.348, 1.872, 23.481], [8.847, 7.106, 19.645], [3.097, 5.369, 21.889], [0.624, 7.086, 16.027], [1.685, 3.62, 22.374], [3.103, 8.883, 21.891], [4.466, 0.633, 14.512], [5.829, 8.875, 22.099], [7.899, 1.853, 19.676], [9.538, 3.199, 19.813], [3.054, 3.624, 23.847], [9.606, 1.868, 23.49], [0.569, 5.369, 22.09], [2.165, 7.194, 20.162], [8.309, 7.123, 23.864], [6.939, 3.623, 22.39], [0.251, 3.619, 23.908], [0.647, 1.89, 17.81], [3.101, 1.87, 21.89], [9.856, 4.946, 17.761], [3.055, 7.124, 23.841], [9.59, 0.531, 19.925], [8.658, 9.122, 19.471], [9.468, 8.004, 14.054], [9.603, 5.368, 23.49], [7.653, 5.031, 14.383], [8.308, 3.622, 23.864], [8.358, 8.88, 21.908], [0.745, 3.952, 16.671], [0.255, 0.12, 23.911], [2.087, 4.883, 17.934], [6.943, 0.124, 22.393], [3.984, 8.968, 18.154], [5.828, 1.873, 22.1], [6.938, 7.124, 22.391], [4.7, 3.488, 16.98], [8.148, 1.472, 17.698], [1.205, 2.29, 13.67], [6.15, 2.888, 10.746], [5.016, 8.862, 15.202], [7.005, 9.756, 12.825], [5.174, 3.151, 11.671], [7.13, 0.005, 20.215], [3.494, 2.748, 17.025], [4.101, 3.92, 11.353], [5.047, 10.146, 15.45], [9.883, 2.596, 15.719], [5.615, 0.306, 16.523], [6.02, 0.115, 12.417], [3.29, 1.931, 18.149], [8.379, 7.169, 16.465], [9.618, 9.491, 17.755], [7.003, 2.755, 15.449], [3.433, 6.983, 16.297]]}, "run_times": ["melt and quench of 2 cells with the learned potential PET-MAD, 64 runs (162 atoms): 3,363 to 5,382 s each on 4 vCPUs (AMD EPYC).", "r²SCAN relaxation, 128 runs (162 atoms): 277 to 1,927 s each on 16 vCPUs (AMD EPYC, Intel Xeon).", "HSE06 single point, 4 runs (162 atoms): 402 to 919 s each on 16 vCPUs (AMD EPYC, Intel Xeon)."]}